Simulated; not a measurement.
{"formula": "Hf2Ni3AgAl2", "space_group": "P3m1", "property": "optical response and colour of a metal", "method": {"name": "r²SCAN", "program": "dft", "known_error": "In our tests on 21 metals, its reflectance near 633 nm missed the measured one by 4 percentage points in the median, but by 19 to 28 in copper, TiN and AuAl₂, and in an earlier test by 38 in VN."}, "notes": ["The spectrum is that of independent particles, without local fields or spin–orbit coupling. The free electrons' damping isn't calculated, but taken as 0.1 eV. The transitions between bands are smeared by 0.1 eV, and their lifetimes, which would smooth peaks and dips, are left out.", "A reflectance is a flat surface's at normal incidence, and the colour is that of its mirror reflection in daylight. They and ε are means over polarisations. The film is free-standing and has that mean ε, and the sunlight is AM1.5G. The sphere is far smaller than the wavelength, and a value for a range is a mean over photon energy. The dip is the lowest clear local minimum from 390 to 750 nm, and its place is only rough.", "The lowest plasmon is taken as the first energy at which ε₁ rises through zero with an ε₂ under 2, or under 5 if that zero is sharp. The strongest peak of energy loss can lie far higher. Over 8 eV ε₁ often grazes zero, so the plasmon can be many eV wide, and another zero could have counted. Its energy hasn't been tested against measurement."], "structure": {"cell": {"a": 4.141, "c": 8.185}, "sites": [["Hf", "1a", 0, 0, 0], ["Hf", "1b", "1/3", "2/3", 0.4666], ["Ni", "1a", 0, 0, 0.313], ["Ni", "1a", 0, 0, 0.6403], ["Ni", "1b", "1/3", "2/3", 0.1473], ["Ag", "1b", "1/3", "2/3", 0.8166], ["Al", "1c", "2/3", "1/3", 0.2346], ["Al", "1c", "2/3", "1/3", 0.6871]], "relaxed_in": "r²SCAN", "starting_structure": "a calculated one from the Open Quantum Materials Database"}, "values": {"unscreened_plasma_energy_of_free_electrons_eV": 3.42, "least_unscreened_plasma_energy_over_polarisations_eV": 1.32, "polarisation_of_plasmon_and_onset": "across c", "lowest_plasmon_eV": 15.27, "interband_onset_eV": null, "reflectance_percent": {"450 nm": 48, "550 nm": 45, "633 nm": 41, "650 nm": 40}, "permittivity_at_633_nm": {"ε1": 8.3, "ε2": 13}, "dip_in_reflectance": {"wavelength_nm": 670, "reflectance_percent": 39}, "interband_ε2": {"0.5 eV": 35, "0.75 eV": 36, "1 eV": 33, "1.25 eV": 21, "1.5 eV": 15, "2 eV": 13, "3 eV": 16, "5 eV": 9.7}, "colour_CIELAB": {"L*": 72, "a*": -2, "b*": -4, "C*": 4}, "sunlight_absorbed_by_an_opaque_piece_percent": 49, "daylight_through_a_10_nm_film_percent": 28, "width_of_hyperbolic_range_eV": 0.08, "absorption_of_a_small_sphere_in_water_um2_per_um3": {"400 to 700 nm": 12, "700 to 1350 nm": 7.4}, "mean_interband_ε2_from_800_to_2500_nm": 28}, "ground_state": {"method": "r²SCAN", "program": "dft", "energy_above_hull_meV_per_atom": 81, "magnetic_order": "none"}, "notes_on_the_results": {"notes": ["The free electrons' plasma energy is 3.42 eV (4.1 across c and 1.3 along c). The plasmon is given for light polarised across c, where the crystal conducts best. That polarisation's ε₁ first rises through zero at 1.61 eV, but with an ε₂ of 9.9 that is too damped to count as a plasmon. The lowest zero that is sharp, or has little loss, is the plasmon at 15.27 eV.", "Up to 8 eV, the mean ε₂ of the transitions between bands has a local peak of 18 at 2.8 eV. For light polarised across c, the ε₂ of the transitions between bands is already over 1 at 0.3 eV, the lowest energy that is looked at, so no onset is given. A clear window, in which it stays under 1 just above the plasmon, is looked for only where the plasmon lies under 5 eV.", "At 633 nm, depending on the polarisation, it reflects 39% across c and 43% along c, a contrast of 3 points by the unrounded values.", "Between 0.5 and 5 eV, a small sphere of it in water absorbs with its most prominent peak at 1.60 eV, where its cross-section for each volume is 13 μm² per μm³ and ε is −0.32 + 10i for the polarisation that absorbs most. By 5 eV that cross-section has risen further, to 51. The sphere's plasmon needs ε₁ near −3.5 and a small ε₂.", "From 0.3 eV, the lowest energy that is looked at, to 0.38 eV the crystal is hyperbolic: ε₁ is negative for one polarisation and positive for another, and in both larger in size than ε₂. The loss matters least at 0.30 eV, where ε is −129 + 110i across c and 42 + 34i along c. Its upper end is set by the positive ε₁, and just beyond it ε is 39 + 40i along c."]}, "run_times": {"this_property": ["r²SCAN single point with independent-particle optics (8 atoms, 576 k-points, 129 bands, k·p interpolation between the k-points): 1.8 min on 4 vCPUs (Intel Xeon)."]}}